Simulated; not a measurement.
{"formula": "RhCu3Al6", "space_group": "Pnnm", "property": "plasma frequency and Fermi velocity", "method": {"name": "r²SCAN", "program": "The DFT code and BoltzTraP2 26.3.1", "known_error": "In our tests on 28 metals, its plasma frequencies missed the measured ones by 13% in the median and were mostly too high, most of all in the magnets Fe and FeSn, at 1.7 and 2.6 times the measured."}, "notes": ["BoltzTraP2 interpolated the bands from 2128 irreducible k-points. The sums over the Fermi surface are at 300 K, without spin–orbit coupling. The plasma frequency is Drude's, unscreened. All electrons are taken to have one mean free path λ, which isn't calculated. Correlations that make electrons heavier are left out."], "structure": {"cell": {"a": 7.13, "b": 9.968, "c": 4.128}, "sites": [["Rh", "2a", 0, 0, 0], ["Cu", "2c", 0, 0.5, 0], ["Cu", "4g", 0.3357, 0.1402, 0], ["Al", "4g", 0.0021, 0.2526, 0], ["Al", "4g", 0.3177, 0.8877, 0], ["Al", "4g", 0.3441, 0.585, 0]], "relaxed_in": "r²SCAN", "starting_structure": "a calculated one from the Alexandria database"}, "values": {"plasma_frequency_eV": 5.76, "rms_fermi_velocity_1e5_m_per_s": 9.16, "resistivity_times_mean_free_path_1e-16_ohm_m2": 14.0, "lowest_plasma_frequency_eV": 4.97, "highest_plasma_frequency_eV": 6.36, "resistivity_times_mean_free_path_along_best_axis_1e-16_ohm_m2": 11.5, "resistivity_times_mean_free_path_along_worst_axis_1e-16_ohm_m2": 19.1}, "ground_state": {"method": "r²SCAN", "program": "dft", "energy_above_hull_meV_per_atom": 83, "magnetic_order": "none"}, "notes_on_the_results": {"notes": ["The plasma frequency is 6.36 eV along c, 5.86 along a and 4.97 along b, with a root mean square of 5.76. On their own k-mesh, these sums have 0.22 states per eV and atom at the Fermi level.", "The resistivity times λ is 11.5 × 10⁻¹⁶ Ω m² along c, 13.3 along a and 19.1 along b, with a harmonic mean of 14.0.", "The remaining notes are on the crystal's structure and ground state.", "The crystal lies 83 meV per atom above another structure of this formula, one built by analogy with a form of CoCu₃Al₆, in space group P3m1."]}, "run_times": {"this_property": ["r²SCAN single point with band energies, 12 runs (20 atoms, 168 k-points): from 14 s (bands at 60 k-points) to 58 s (bands at 710 k-points) on 16 vCPUs (Intel Xeon), summing to 8.2 min.", "BoltzTraP2, band interpolation and Boltzmann transport, 5 runs (20 atoms, 10 bands): from 8 s (60 irreducible k-points) to 32 s (2,128 irreducible k-points) on 4 vCPUs (AMD EPYC), summing to 80 s.", "Together these used 2.3 vCPU-hours."]}}